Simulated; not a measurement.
{"formula": "Ba2Zn3InAl4", "space_group": "P-4m2", "property": "optical response and colour of a metal", "method": {"name": "r²SCAN", "program": "dft", "known_error": "In our tests on 21 metals, its reflectance near 633 nm missed the measured one by 4 percentage points in the median, but by 19 to 28 in copper, TiN and AuAl₂, and in an earlier test by 38 in VN."}, "notes": ["The spectrum is that of independent particles, without local fields or spin–orbit coupling. The free electrons' damping isn't calculated, but taken as 0.1 eV. The transitions between bands are smeared by 0.1 eV, and their lifetimes, which would smooth peaks and dips, are left out.", "A reflectance is a flat surface's at normal incidence, and the colour is that of its mirror reflection in daylight. They and ε are means over polarisations. The film is free-standing and has that mean ε, and the sunlight is AM1.5G. The sphere is far smaller than the wavelength, and a value for a range is a mean over photon energy. The dip is the lowest clear local minimum from 390 to 750 nm, and its place is only rough.", "The lowest plasmon is taken as the first energy at which ε₁ rises through zero with an ε₂ under 2, or under 5 if that zero is sharp. The strongest peak of energy loss can lie far higher. Over 8 eV ε₁ often grazes zero, so the plasmon can be many eV wide, and another zero could have counted. Its energy hasn't been tested against measurement."], "values": {"unscreened_plasma_energy_of_free_electrons_eV": 4.73, "least_unscreened_plasma_energy_over_polarisations_eV": 3.69, "polarisation_of_plasmon_and_onset": "across c", "lowest_plasmon_eV": 11.33, "interband_onset_eV": null, "reflectance_percent": {"450 nm": 58, "550 nm": 55, "633 nm": 57, "650 nm": 56}, "permittivity_at_633_nm": {"ε1": -1.4, "ε2": 24}, "dip_in_reflectance": {"wavelength_nm": 520, "reflectance_percent": 53}, "interband_ε2": {"0.5 eV": 43, "0.75 eV": 27, "1 eV": 16, "1.25 eV": 15, "1.5 eV": 17, "2 eV": 23, "3 eV": 15, "5 eV": 5.0}, "plasmonic_quality_−ε1/ε2_at_633_nm": 0.06, "colour_CIELAB": {"L*": 79, "a*": 3, "b*": -2, "C*": 4}, "sunlight_absorbed_by_an_opaque_piece_percent": 41, "daylight_through_a_10_nm_film_percent": 23, "width_of_hyperbolic_range_eV": 0.0, "absorption_of_a_small_sphere_in_water_um2_per_um3": {"400 to 700 nm": 14, "700 to 1350 nm": 7.0}, "mean_interband_ε2_from_800_to_2500_nm": 21}, "structure": {"cell": {"a": 4.531, "c": 11.356}, "sites": [["Ba", "2g", 0, 0.5, 0.2547], ["Zn", "1a", 0, 0, 0], ["Zn", "2g", 0, 0.5, 0.6258], ["In", "1b", 0.5, 0.5, 0], ["Al", "1c", 0.5, 0.5, 0.5], ["Al", "1d", 0, 0, 0.5], ["Al", "2g", 0, 0.5, 0.8607]], "relaxed_in": "r²SCAN", "starting_structure": "a calculated one from the Alexandria database"}, "ground_state": {"method": "r²SCAN", "program": "dft", "energy_above_hull_meV_per_atom": 46, "magnetic_order": "none"}, "notes_on_the_results": {"notes": ["The free electrons' plasma energy is 4.73 eV (5.2 across c and 3.7 along c). The plasmon is given for light polarised across c, where the crystal conducts best. That polarisation's ε₁ first rises through zero at 1.32 eV, but with an ε₂ of 19 that is too damped to count as a plasmon. The lowest zero that is sharp, or has little loss, is the plasmon at 11.33 eV.", "Up to 8 eV, the mean ε₂ of the transitions between bands has a local peak of 24 at 1.9 eV. For light polarised across c, the ε₂ of the transitions between bands is already over 1 at 0.3 eV, the lowest energy that is looked at, so no onset is given. A clear window, in which it stays under 1 just above the plasmon, is looked for only where the plasmon lies under 5 eV.", "At 633 nm, by axis, ε is −3.3 + 27i across c and 2.2 + 17i along c. Depending on the polarisation, it reflects 61% across c and 49% along c, a contrast of 12 points.", "Between 0.5 and 5 eV, a small sphere of it in water absorbs with its most prominent peak at 1.24 eV, where its cross-section for each volume is 8.8 μm² per μm³ and ε is −4.0 + 12i for the polarisation that absorbs most. By 5 eV that cross-section has risen further, to 103. The sphere's plasmon needs ε₁ near −3.5 and a small ε₂.", "From 1.87 eV to 2.61 eV, ε₁ is negative for one polarisation and positive for another, and that is the widest of several such stretches. But to count as hyperbolic it has to be larger in size than ε₂ in both, and no such range is 0.05 eV wide. Within that stretch it comes nearest at 1.97 eV, where ε is −3.5 + 27i across c and 2.1 + 17i along c."]}, "run_times": {"this_property": ["r²SCAN single point with independent-particle optics (10 atoms, 256 k-points, 128-point k-mesh for the optics, 118 bands, k·p interpolation between the k-points): 1.7 min on 4 vCPUs (Intel Xeon)."]}}